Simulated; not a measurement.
{"formula": "MnB", "space_group": "Cmcm", "property": "barrier to an atom's migration", "of": {"atom": "B", "mechanism": "interstitial", "path": "the easiest that leads in all three directions"}, "method": {"name": "r²SCAN in a supercell, on paths from nudged elastic bands in the learned potential PET-OMat", "program": "The DFT code, with UPET 0.3.1 and ASE 3.30 for the paths", "known_error": ""}, "notes": ["The barrier is the least energy, above the lowest form of one isolated interstitial, at which the hops that were found join into one network in three directions. The energy to make the interstitial, its binding to other defects, and zero-point motion are left out.", "The supercell has 64 atoms and repeats every 8.4 Å, with the crystal's lattice held. The interstitial is neutral, since the crystal is a metal.", "The potential's own figures and the hops' lengths come from structures that the learned potential PET-OMat relaxed and DFT didn't. The potential was trained on PBE.", "The limiting hop is that of DFT's path, and needn't be the one that sets the potential's own barrier.", "PET-OMat takes no spins as input, and learned mostly from parallel ones.", "The search follows a limited number of forms and hops, and can miss a lower path.", "Fixed settings of the search for hops, unless a run says otherwise: BFGS relaxes the defect's forms to 0.015 eV/Å or for 150 steps, whichever comes first. Each hop is first relaxed halfway along, in up to 5 of the roomiest ways past the atoms in between. Only hops that may bear on a barrier, and a few more, get a band, by one of those ways. Another way gets one only if its middle lies below that band's top, so a lower way can be missed. A band starts with 5 to 9 images between its ends, and has springs of 1 eV/Å² and the improved tangent. FIRE moves it to 0.3 eV/Å or for 25 steps, and then, with its top image climbing and looser limits for the others, to 0.04 eV/Å or for 80 steps. A band that passes a resting place is split there. A top image that hasn't settled is then moved on its own, by BFGS. A hop is given up if its ends relax to other places, if over 0.12 eV/Å is left on its top image, or if an atom jumps over 2.2 Å between images. In a larger cell BFGS relaxes each form and saddle to 0.01 eV/Å or for 110 steps, with a saddle kept from moving along its unstable mode, or along its band if none is found. It counts as lost there if its fastest atom's distance to one of its 4 nearest neighbours changes by over 0.3 Å. Any band still running 120 minutes into the search is stopped, and so is any relaxation at 180 minutes.", "Fixed settings of the denser bands in PET-OMat: up to 12 hops that still have no saddle, and may decide the easiest path or the barrier that was asked for, get such bands from two starts, and keep the lower. Those have 7 to 35 images between their ends, whatever number the run has set, and springs of 5 eV/Å². FIRE moves them whole for up to 250 steps, and only then do their top images climb, by BFGS. They are given up 220 minutes into the search, and in this potential the search's other two limits on time are 180 minutes longer than usual.", "Fixed settings of DFT's correction of a hop: it takes up to 10 quasi-Newton steps, which start from the potential's force constants and move no atom over 0.2 Å. They end once the next is predicted to change the energy by under 0.02 eV, or 0.06 after the last that is allowed, and that change is added. A saddle whose first forces reach 0.15 eV/Å (rms) is also tested by a step off it, if any step is left.", "The remaining notes are on the crystal's structure and ground state.", "r²SCAN can give a metal moments that are too large, or that the real one lacks, and can choose the wrong order."], "caution": "Some of these results are doubtful; see the notes after them.", "structure": {"cell": {"a": 2.972, "b": 7.625, "c": 2.945}, "sites": [["Mn", "4c", 0, 0.1441, 0.25], ["B", "4c", 0, 0.4316, 0.25]], "relaxed_in": "r²SCAN", "starting_structure": "a calculated one from the Materials Cloud three-dimensional crystals database, as copied in the data set Massive Atomic Diversity"}, "values": {"barrier_in_all_three_directions_eV": 2.04, "hops_calculated_in_DFT": [{"between": "two like interstitial sites", "length_Å": 2.34, "saddle_above_the_lowest_form_eV": 1.85}, {"between": "two like interstitial sites", "atoms_move_by_Å": [2.83, 2.41], "saddle_above_the_lowest_form_eV": 2.04}, {"between": "two like interstitial sites", "atoms_move_by_Å": [2.96, 2.41], "saddle_above_the_lowest_form_eV": 2.04}, {"between": "two like interstitial sites", "atoms_move_by_Å": [3.41, 2.82], "saddle_above_the_lowest_form_eV": 2.05}, {"between": "two like interstitial sites", "atoms_move_by_Å": [2.82, 2.41], "saddle_above_the_lowest_form_eV": 2.05}, {"between": "two like interstitial sites", "length_Å": 3.12, "direction": "in the bc plane", "saddle_above_the_lowest_form_eV": 2.32}, {"between": "two like interstitial sites", "atoms_move_in_step": false, "atoms_move_by_Å": [3.41, 2.96], "saddle_above_the_lowest_form_eV": 2.37}, {"between": "two like interstitial sites", "atoms_move_by_Å": [2.96, 1.71], "saddle_above_the_lowest_form_eV": 2.37}, {"between": "two like interstitial sites", "atoms_move_by_Å": [2.42, 2.41], "saddle_above_the_lowest_form_eV": 2.48}], "neighbours_of_the_atom_that_moves_farthest": {"at_the_limiting_saddle": "3 B at 1.56 to 1.71 Å and 4 Mn at 1.99 to 2.25 Å", "nearest_other_atom_there": "Mn at 2.41 Å", "nearest_B_when_it_is_on_its_lattice_site": "2 at 1.80 Å"}, "by_the_learned_potential_alone": {"barrier_in_all_three_directions_without_size_correction_eV": 2.03, "energies_along_the_limiting_hop_without_size_correction_eV": [0.0, 0.12, 0.73, 2.16, 1.99, 0.76, 0.18, 0.19, 1.93, 1.09, 0.0], "limiting_hop_bows_by_Å": 1.8}}, "ground_state": {"method": "r²SCAN", "program": "dft", "energy_above_hull_meV_per_atom": 11, "magnetic_order": "ferromagnetic"}, "notes_on_the_results": {"notes": ["As the potential relaxes it in this supercell, without DFT, the interstitial is at (0.00, 0.18, 0.75), with 2 B at 1.73 Å and 4 Mn at 1.81 to 2.02 Å.", "The path passes a resting place that DFT didn't calculate, and that the potential, on a structure that it alone relaxed, puts within 0.18 eV of the lowest form. If DFT had it lower than that form, the barrier would be higher by the difference.", "The barrier isn't corrected for the strain between the defect and its periodic copies, which is often worth 0.1 eV. The potential's correction, from a cell of 320 atoms (15.2 Å), wasn't applied, since not every form and saddle could be followed into that cell.", "In the potential, and before any correction for the cell's size, the limiting hop has a resting place on the way, 1.98 eV below the saddle.", "The supercell's net moment is 65.8 μB with the interstitial at rest, and 65.6 at the saddle. Each was started from one pattern of spins, and other states of the spins or orbitals, which weren't searched, could shift the barrier.", "On the potential's interstitial and saddle, r²SCAN found forces of 0.17 eV/Å (rms). Relaxing them in r²SCAN moved atoms by up to 0.31 Å. That took 1 step for the interstitial and 7 steps for the saddle.", "Of 20 candidate hops, the potential has a finished band for 19. The search dropped 1 of the 20 beforehand, for lying over about 5 eV halfway or for sliding to another resting place. With no correction for the cell's size, it has the limiting hop's top at 2.16 eV. The lowest hops that this calculation left to the potential are one in which 2 atoms move together, by 1.72 and 1.71 Å, with its top at 2.00 eV; one of 2.95 Å along c, at 2.16 eV; one in which 2 atoms move, but not in step, by 3.41 and 2.41 Å, at 2.25 eV.", "The easiest path, which crosses the crystal in the ac plane, takes 1.75 eV with a size correction, by a calculation that rests partly on structures which only the potential relaxed.", "In the supercell the potential has 1.93 eV for the saddle that limits its own easiest path, and on the same structures, with no atom moved, a second potential, MACE-MPA-0, has 1.47 eV.", "The remaining notes are on the crystal's structure and ground state.", "The crystal lies 11 meV per atom above another structure of this formula, a measured one (COD 4003013) in space group Pnma."]}, "run_times": {"this_property": ["The learned potential PET-OMat, relaxations and nudged elastic bands for an interstitial's hops, then single points of the smaller cell in MACE-MPA-0 (65 atoms, at least 19 paths, minima and saddles relaxed again with 321 atoms): 1.9 h on 16 vCPUs (AMD EPYC).", "The learned potential PET-OMat, finite-difference Hessian to precondition DFT's steps, 10 runs (65 atoms): 34 to 54 s each on 4 vCPUs (AMD EPYC), summing to 7.2 min.", "r²SCAN single point, 51 runs (65 atoms, 5×5×5 k-mesh, spin-polarised): 93 s to 5.3 min each on 16 vCPUs, summing to 3.3 h.", "Together these used 84 vCPU-hours."]}}